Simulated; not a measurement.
{"formula": "V6Ru5Ir", "space_group": "P2/m", "property": "relaxed structure and formation energy", "method": {"name": "r²SCAN", "program": "dft", "known_error": "On magnetic metals in our tests, it missed measured formation enthalpies by 0.08 eV per atom and volumes by 2% on average. Its competing phases and elements may have used any of our builds. Put on one zero, their energies agreed within 0.13 meV per atom in nine of ten, but about one magnetic run in fifty ended in another state."}, "notes": ["A learned potential took the relaxation's first steps, and DFT finished it. No distortion of lower symmetry was looked for, except any that an order of spins or orbitals brings, so the crystal may be unstable against one.", "The values with spin–orbit coupling rest on a further run, with no atom moved and the spins started along c. All the others leave it out.", "The hull is built from a list of measured and predicted phases of these elements, in the same method. Most of those were relaxed by a learned potential and then loosely by DFT, which in a few left the potential's cell as it was.", "In our tests the cohesive energies of 22 transition metals missed by 0.4 eV per atom on average, and a compound carries its elements' errors in proportion.", "The states at the Fermi level are averaged over about 0.1 eV.", "A label such as V1 counts that element's sites, in the structure's order.", "The formation energy is relative to bcc V, hcp Ru and fcc Ir.", "Our list of phases has no other structure of this formula, so none was compared.", "r²SCAN can give a metal moments that are too large, or that the real one lacks, and can choose the wrong order."], "caution": "Some of these results are doubtful; see the notes after them.", "values": {"formation_energy_eV_per_atom": -0.354, "energy_above_hull_meV_per_atom": 27, "cohesive_energy_eV_per_atom": 5.91, "band_gap_eV": 0.0, "states_at_fermi_level_per_eV_per_atom": 0.45, "unenhanced_sommerfeld_coefficient_mJ_per_K2_per_mol_of_atoms": 1.05, "density_g_per_cm3": 10.3, "volume_Å3_per_atom": 13.48, "magnetic_order": "antiferromagnetic", "kind_of_order_is_decided_in_this_method": true, "net_moment_μB_per_formula_unit": 0.0, "formation_energy_with_spin_orbit_eV_per_atom": -0.355, "band_gap_with_spin_orbit_eV": 0.0, "states_at_fermi_level_with_spin_orbit_per_eV_per_atom": 0.45, "dimensions_of_bonding": 3, "is_polar": false, "nearest_neighbours_Å": {"V–V": 2.47, "V–Ru": 2.48, "V–Ir": 2.62}, "neighbours": {"V1": "6 Ru (2 at 2.48, 2 at 2.49 and 2 at 2.60 Å), 2 Ir at 2.62 Å and 6 V at 2.85 to 3.16 Å", "V2": "6 V (1 at 2.47 and 5 at 2.87 to 3.33 Å), 7 Ru at 2.60 to 2.70 Å and 1 Ir at 2.70 Å", "Ru1": "8 V (4 at 2.60 and 4 at 2.70 Å), 2 Ir at 2.88 Å and 4 Ru (2 at 2.96 and 2 at 2.98 Å)", "Ru2": "8 V at 2.48 to 2.65 Å and 5 Ru at 2.87 to 2.98 Å", "Ru3": "8 V at 2.49 to 2.66 Å, 3 Ru at 2.88 Å and 2 Ir at 2.96 and 2.97 Å", "Ir": "8 V (4 at 2.62 and 4 at 2.70 Å) and 6 Ru (2 at 2.88, 2 at 2.96 and 2 at 2.97 Å)"}, "lowest_mixture_of_other_formulas": [{"formula": "V3Ru5", "space_group": "Pbam", "share_of_atoms": 0.667, "formation_energy_eV_per_atom": -0.29, "structure_is_by_analogy": true}, {"formula": "V3Ir", "space_group": "Pm-3n", "share_of_atoms": 0.333, "formation_energy_eV_per_atom": -0.563, "structure_is_from": "the Materials Project"}], "energy_above_that_mixture_meV_per_atom": 27}, "structure": {"cell": {"a": 4.346, "b": 5.769, "c": 6.645, "beta": 103.81}, "sites": [["V", "2i", 0, 0.2469, 0], ["V", "4o", 0.369, 0.2492, 0.646], ["Ru", "1d", 0.5, 0, 0], ["Ru", "2m", 0.1124, 0, 0.3138], ["Ru", "2n", 0.1116, 0.5, 0.3125], ["Ir", "1e", 0.5, 0.5, 0]], "relaxed_in": "r²SCAN", "before_relaxation": {"source": "a calculated one from the Alexandria database", "space_group": "Cmmm", "cell": {"a": 4.089, "b": 12.286, "c": 6.577}, "sites": [["V", "4k", 0, 0, 0.2432], ["V", "8n", 0, 0.3324, 0.2484], ["Ru", "2b", 0.5, 0, 0], ["Ru", "4i", 0, 0.1672, 0], ["Ru", "4j", 0, 0.1643, 0.5], ["Ir", "2c", 0.5, 0, 0.5]]}}, "notes_on_the_results": {"notes": ["The crystal's relaxation began in space group Cmmm with 12 atoms in the primitive cell, and didn't keep that symmetry.", "Against the structure on which the magnetic orders were first compared, the lowest one's relaxation strains the crystal by up to 4.7% and shifts atoms by up to 0.20 Å."]}, "run_times": {"relaxation_and_ground_state": ["The learned potential PET-OMat, first guess at the structure, which DFT may not use (12 atoms): 11 s on 4 vCPUs (AMD EPYC).", "r²SCAN single point, 13 runs (12 atoms): from 17 s (192 k-points, light settings) to 69 s (192 k-points, spin-polarised, light settings) on 4 vCPUs (Intel Xeon), summing to 8.7 min.", "r²SCAN single point, 27 runs (spin-polarised): from 15 s (24 atoms, 96 k-points, light settings) to 1.7 min (24 atoms, 294 k-points) on 16 vCPUs, summing to 16 min.", "r²SCAN relaxation, 7 runs (spin-polarised): from 22 s (24 atoms, 120 k-points, 6 steps) to 4.5 min (24 atoms, 144 k-points, 12 steps) on 16 vCPUs, summing to 8.2 min.", "r²SCAN single point, 3 runs (12 atoms, 192 k-points, spin-polarised, light settings): 2.6 to 5.8 min each on 4 vCPUs (Intel Xeon), summing to 11 min.", "r²SCAN single point, 5 runs (24 atoms, 96 k-points, spin-polarised, light settings): 48 s to 6.1 min each on 16 vCPUs, summing to 12 min.", "r²SCAN relaxation, 2 runs (spin-polarised): 11 min (24 atoms, 144 k-points, 11 steps) and 13 min (12 atoms, 240 k-points, 10 steps) on 16 vCPUs (Intel Xeon).", "r²SCAN single point with band energies (24 atoms, 294 k-points, bands at 224 k-points, spin-polarised): 80 s on 16 vCPUs (AMD EPYC).", "r²SCAN single point with density of states (24 atoms, 64 k-points, 512-point k-mesh for the density of states, spin-polarised): 30 s on 16 vCPUs (AMD EPYC).", "r²SCAN+SOC single point with density of states (24 atoms, 64 k-points, 512-point k-mesh for the density of states): 4.8 min on 16 vCPUs (Intel Xeon).", "Together these used 19 vCPU-hours."]}}